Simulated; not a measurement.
{"material": "ErBi on InGaP₂(001)", "family": "metallic compounds on III–V and II–VI semiconductors", "design": {"semiconductor": "InGaP2", "face": "(001)", "contact": "ErBi"}, "name": "ErBi on InGaP₂(001)", "semiconductor": "InGaP2", "semiconductor_face": "(001)", "contact": "ErBi", "contact_structure": "relaxed from COD 1539423", "contact_space_group": "Fm-3m", "spin": "none, so any magnetic order is left out", "terminating_element": null, "segregated_element": null, "method": "Periodic cells of alternating semiconductor and contact, each with two interfaces and its own orientation of the contact, which takes the strain. The learned potential PET-MAD chose each cell's endings and arrangement. Our DFT code then relaxed all but the semiconductor's middle in r²SCAN (PAW, 480 eV). A barrier joins r²SCAN's Fermi level to the bulk's HSE06 band edges through the electrostatic potential in that middle, with spin–orbit coupling in the valence edge. It and the interface energy are means of the cell's two interfaces. The interface energy is against the bulk semiconductor and the strained contact, whose strain energy is the learned potential's, at the chemical potentials given, which are in the middle of any range that is left free, and against the pure element for any added atoms. That with no reservoir has each cell at the potentials that favour it least, of those that the two crystals allow with the difference between the two mixed elements held as given. A relaxation has settled once its forces are under 0.12 eV/Å and the next step promises under 0.03 eV, or once they are under 0.35 eV/Å and two steps have gained under 0.03 eV.", "check_against_measurements": {"summary": "This method failed its comparison with measurements on such contacts. Against 47 published barriers of cleanly laid contacts on III–V crystals, nearly all pure metals and two on an antimony-covered face, it was 0.30 eV off (root mean square), and 0.19 eV too low on average. The difference between two contacts on one crystal was 0.22 eV off, which is worse than the 0.17 eV of predicting none, though the difference between two semiconductors under one metal did beat that. These compounds, the ordered alloys and interface energies are unchecked. So these values are this method's, and aren't known to be a real contact's.", "properties": {}}, "known_limit": "Where our DFT code holds a lanthanide's 4f shell in the core, it uses pslibrary's PAW files with an added f projector. That projector was set by agreement with VASP, so a repeat in VASP isn't wholly independent.", "notes": ["the 4f electrons of Er are held in the core, as for a trivalent atom", "every interface is clean and at 0 K; the search lets the outer 3 to 4 Å of each crystal mix, which for a reactive metal can take up most or all of the contact, as that may be only 11 Å thick", "the search is short and can miss the lowest arrangement, and the barriers have no image lowering or band bending", "the k-mesh is shifted to leave out the zone's centre, so states at a band's very edge aren't sampled; a negative barrier means that the Fermi level lies in the band, and its size is rough", "VASP supplied the band edges' small steps from the k-mesh to the true extrema, and the spin–orbit shift", "the learned potential was given Y in place of Er", "the two mixed elements' chemical potentials differ as the energies of formation of InP and GaP do, or as nearly as the contact allows", "InGaP₂ is an ordered crystal, which stands for the alloy with equal parts"], "caution": "Some of these results are doubtful; see the notes after them.", "electron_barrier_eV": 0.74, "hole_barrier_eV": 0.99, "hse06_band_gap_eV": 1.73, "interface_energy_J_per_m2": -0.08, "interface_energy_with_no_reservoir_J_per_m2": 1.01, "values_are": "means over the cells", "cells_without_a_result": 0, "barrier_standard_error_eV": 0.15, "barrier_standard_error_is": "from the difference between a cell's two interfaces", "chemical_potentials_against_the_elements_eV": {"In": -0.35, "Ga": -0.64, "P": -0.35, "Er": -1.06, "Bi": -1.06}, "cells": [{"contact_face": "(100)", "contact_strains_percent": [1.2, 1.2], "area_angstrom2": 80.1, "formula": "Bi13Er21Ga20In20P47", "electron_barrier_eV": 0.74, "hole_barrier_eV": 0.99, "interface_energy_J_per_m2": -0.08, "rough_electron_barriers_at_the_semiconductors_upper_and_lower_faces_from_the_field_in_its_middle_eV": [0.59, 0.89], "k_mesh": [4, 4, 1], "largest_force_eV_per_angstrom": 0.085, "relaxation_settled": true, "thickest_mixed_layer_angstrom": 2.1, "contact_atoms": 34, "contact_atoms_over_3.6_angstrom_from_the_semiconductors": 16, "structure_from_the_learned_potential": {"lattice_angstrom": [[4.002, 8.004, 0.0], [-8.004, 4.002, 0.0], [-0.106, -0.412, 38.068]], "species": ["P", "P", "P", "Er", "Er", "Er", "Er", "Bi", "P", "P", "P", "In", "In", "In", "In", "In", "P", "P", "P", "P", "P", "Ga", "Ga", "Ga", "Ga", "Ga", "P", "P", "P", "P", "P", "In", "In", "In", "In", "In", "P", "P", "P", "P", "P", "Ga", "Ga", "Ga", "Ga", "Ga", "P", "P", "P", "P", "P", "In", "In", "In", "In", "In", "P", "P", "P", "P", "P", "Ga", "Ga", "Ga", "Ga", "Ga", "P", "P", "P", "P", "P", "In", "In", "In", "In", "In", "P", "P", "P", "P", "P", "Ga", "Ga", "Ga", "Ga", "Ga", "Er", "P", "P", "P", "P", "Er", "Er", "Er", "P", "Er", "P", "Er", "Er", "Er", "Er", "Bi", "Bi", "Bi", "Bi", "Er", "Er", "Er", "Er", "Bi", "Bi", "Bi", "Bi", "Er", "Er", "Er", "Er", "Bi", "Bi", "Bi", "Bi"], "cartesian_positions_angstrom": [[0.157, 5.409, -13.289], [1.629, 8.936, -13.184], [-2.181, 10.692, -13.086], [-5.076, 9.931, -13.168], [-3.531, 3.663, -13.107], [-1.176, 7.949, -13.046], [-7.253, 5.344, -12.905], [-4.218, 6.843, -12.885], [0.339, 3.988, -11.624], [2.56, 8.111, -11.352], [-1.757, 4.078, -11.014], [-5.996, 5.521, -10.047], [-1.972, 9.326, -10.04], [1.82, 5.797, -9.928], [-2.054, 6.327, -9.847], [-1.941, 1.984, -9.576], [-4.003, 9.966, -8.527], [-0.113, 10.012, -8.347], [-4.08, 6.037, -8.369], [-0.045, 6.063, -8.256], [0.149, 2.017, -8.245], [-4.009, 4.041, -7.044], [-4.037, 8.025, -7.063], [0.03, -0.02, -7.051], [0.008, 4.019, -6.976], [0.008, 8.045, -6.973], [-5.994, 3.982, -5.721], [2.015, 4.02, -5.7], [2.033, 8.001, -5.723], [-2.016, 4.0, -5.722], [-2.031, 8.009, -5.726], [-2.001, 10.005, -4.164], [-6.003, 6.003, -4.164], [2.001, 6.003, -4.164], [-2.001, 2.001, -4.164], [-2.001, 6.003, -4.164], [0.0, 10.005, -2.616], [-4.002, 6.003, -2.616], [-4.002, 10.005, -2.616], [0.0, 2.001, -2.616], [0.0, 6.003, -2.616], [-4.002, 4.002, -1.308], [-4.002, 8.004, -1.308], [0.0, 0.0, -1.308], [0.0, 4.002, -1.308], [0.0, 8.004, -1.308], [-6.003, 4.002, 0.0], [2.001, 4.002, 0.0], [2.001, 8.004, 0.0], [-2.001, 4.002, 0.0], [-2.001, 8.004, 0.0], [-2.001, 10.005, 1.549], [-6.003, 6.003, 1.549], [2.001, 6.003, 1.549], [-2.001, 2.001, 1.549], [-2.001, 6.003, 1.549], [0.0, 10.005, 3.098], [-4.002, 6.003, 3.098], [-4.002, 10.005, 3.098], [0.0, 2.001, 3.098], [0.0, 6.003, 3.098], [-4.002, 4.002, 4.406], [-4.002, 8.004, 4.406], [0.0, 0.0, 4.406], [0.0, 4.002, 4.406], [0.0, 8.004, 4.406], [-6.023, 3.995, 5.763], [2.003, 4.08, 5.705], [2.032, 7.94, 5.761], [-1.994, 3.97, 5.731], [-2.017, 7.99, 5.67], [-6.012, 6.087, 7.182], [-1.945, 6.009, 7.203], [-1.993, 1.953, 7.254], [-2.081, 9.927, 7.252], [2.08, 5.979, 7.402], [-0.043, 9.914, 8.734], [-3.975, 6.124, 8.754], [-0.01, 6.092, 8.859], [0.017, 1.99, 8.862], [-3.941, 9.8, 9.153], [-4.382, 3.98, 9.78], [-7.057, 3.826, 9.928], [-0.442, 4.134, 10.108], [-0.333, 8.1, 10.226], [-2.978, 7.774, 10.39], [-5.99, 6.401, 10.8], [-2.462, 4.002, 11.208], [-7.312, 4.26, 12.23], [0.955, 8.01, 12.271], [0.573, 4.191, 12.323], [2.876, 5.874, 12.447], [-1.252, 6.363, 12.605], [-1.273, 2.052, 12.821], [-4.025, 7.005, 12.615], [-4.513, 4.187, 12.858], [-2.42, 10.325, 12.845], [-0.14, 4.378, 15.842], [-4.244, 6.587, 15.576], [1.677, 8.35, 15.88], [-2.26, 10.375, 15.691], [-3.134, 3.39, 15.483], [0.736, 1.398, 15.55], [-1.241, 7.35, 15.634], [2.743, 5.493, 15.585], [0.769, 1.385, 18.799], [-3.229, 3.403, 18.774], [2.799, 5.398, 18.749], [-1.268, 7.386, 18.805], [1.755, 8.403, 18.916], [-2.211, 10.412, 18.852], [-0.225, 4.395, 18.901], [-4.251, 6.384, 18.768], [-2.242, 10.357, 22.116], [1.792, 8.386, 22.124], [-4.234, 6.383, 22.034], [-0.189, 4.386, 22.12], [2.797, 5.399, 21.837], [-1.225, 7.377, 21.928], [0.771, 1.378, 22.007], [-3.216, 3.381, 21.922]]}, "structure_relaxed_in_r2scan": {"lattice_angstrom": [[4.002, 8.004, 0.0], [-8.004, 4.002, 0.0], [-0.094, -0.59, 37.825]], "species": ["P", "P", "P", "Er", "Er", "Er", "Er", "Bi", "P", "P", "P", "In", "In", "In", "In", "In", "P", "P", "P", "P", "P", "Ga", "Ga", "Ga", "Ga", "Ga", "P", "P", "P", "P", "P", "In", "In", "In", "In", "In", "P", "P", "P", "P", "P", "Ga", "Ga", "Ga", "Ga", "Ga", "P", "P", "P", "P", "P", "In", "In", "In", "In", "In", "P", "P", "P", "P", "P", "Ga", "Ga", "Ga", "Ga", "Ga", "P", "P", "P", "P", "P", "In", "In", "In", "In", "In", "P", "P", "P", "P", "P", "Ga", "Ga", "Ga", "Ga", "Ga", "Er", "P", "P", "P", "P", "Er", "Er", "Er", "P", "Er", "P", "Er", "Er", "Er", "Er", "Bi", "Bi", "Bi", "Bi", "Er", "Er", "Er", "Er", "Bi", "Bi", "Bi", "Bi", "Er", "Er", "Er", "Er", "Bi", "Bi", "Bi", "Bi"], "cartesian_positions_angstrom": [[0.18, 5.583, -13.204], [1.548, 9.076, -13.128], [-2.289, 10.806, -13.12], [-5.044, 9.958, -13.09], [-3.7, 3.759, -12.969], [-1.18, 8.048, -12.936], [-7.416, 5.363, -12.818], [-4.254, 6.955, -12.776], [0.311, 4.039, -11.652], [2.476, 8.117, -11.36], [-1.778, 4.046, -11.011], [-5.967, 5.466, -10.033], [-1.93, 9.413, -10.082], [1.798, 5.748, -9.918], [-2.045, 6.351, -9.902], [-1.908, 1.976, -9.548], [-3.992, 9.952, -8.527], [-0.082, 10.003, -8.321], [-4.059, 6.017, -8.375], [-0.06, 6.052, -8.262], [0.183, 2.0, -8.224], [-3.997, 4.03, -7.045], [-4.037, 8.014, -7.077], [0.03, -0.051, -7.057], [0.008, 4.019, -6.978], [0.01, 8.035, -6.97], [-5.991, 3.982, -5.718], [2.016, 4.019, -5.7], [2.035, 7.998, -5.717], [-2.011, 4.0, -5.712], [-2.031, 8.007, -5.722], [-2.001, 10.005, -4.164], [-6.003, 6.003, -4.164], [2.001, 6.003, -4.164], [-2.001, 2.001, -4.164], [-2.001, 6.003, -4.164], [0.0, 10.005, -2.616], [-4.002, 6.003, -2.616], [-4.002, 10.005, -2.616], [0.0, 2.001, -2.616], [0.0, 6.003, -2.616], [-4.002, 4.002, -1.308], [-4.002, 8.004, -1.308], [0.0, 0.0, -1.308], [0.0, 4.002, -1.308], [0.0, 8.004, -1.308], [-6.003, 4.002, 0.0], [2.001, 4.002, 0.0], [2.001, 8.004, 0.0], [-2.001, 4.002, 0.0], [-2.001, 8.004, 0.0], [-2.001, 10.005, 1.549], [-6.003, 6.003, 1.549], [2.001, 6.003, 1.549], [-2.001, 2.001, 1.549], [-2.001, 6.003, 1.549], [0.0, 10.005, 3.098], [-4.002, 6.003, 3.098], [-4.002, 10.005, 3.098], [0.0, 2.001, 3.098], [0.0, 6.003, 3.098], [-4.002, 4.002, 4.406], [-4.002, 8.004, 4.406], [0.0, 0.0, 4.406], [0.0, 4.002, 4.406], [0.0, 8.004, 4.406], [-5.997, 4.052, 5.705], [2.006, 4.13, 5.714], [2.024, 7.989, 5.754], [-1.986, 3.997, 5.76], [-1.996, 7.968, 5.661], [-5.916, 6.125, 7.184], [-1.934, 6.032, 7.285], [-1.932, 1.974, 7.312], [-1.949, 9.979, 7.136], [2.072, 6.058, 7.422], [-0.006, 9.92, 8.755], [-3.962, 6.179, 8.784], [-0.009, 6.15, 8.957], [0.135, 2.132, 8.889], [-3.795, 10.053, 8.854], [-4.366, 4.031, 9.714], [-7.069, 4.001, 9.875], [-0.413, 4.16, 10.164], [-0.557, 8.176, 10.316], [-3.294, 8.391, 10.664], [-5.789, 6.554, 10.913], [-2.466, 3.941, 11.211], [-7.361, 4.172, 12.171], [0.877, 7.959, 12.398], [0.512, 4.144, 12.425], [2.721, 5.843, 12.546], [-1.404, 6.282, 12.56], [-1.306, 1.944, 12.778], [-4.123, 6.574, 13.002], [-4.574, 3.966, 12.829], [-2.588, 10.19, 12.759], [-0.214, 4.228, 15.724], [-4.344, 6.349, 15.627], [1.55, 8.179, 15.701], [-2.376, 10.214, 15.593], [-3.219, 3.215, 15.474], [0.608, 1.234, 15.502], [-1.345, 7.195, 15.594], [2.659, 5.309, 15.607], [0.689, 1.281, 18.747], [-3.295, 3.289, 18.723], [2.715, 5.299, 18.702], [-1.317, 7.275, 18.739], [1.686, 8.297, 18.765], [-2.276, 10.306, 18.713], [-0.296, 4.283, 18.779], [-4.32, 6.272, 18.771], [-2.289, 10.277, 21.925], [1.707, 8.311, 21.942], [-4.3, 6.293, 21.941], [-0.228, 4.327, 21.996], [2.751, 5.322, 21.726], [-1.294, 7.298, 21.808], [0.694, 1.303, 21.903], [-3.262, 3.307, 21.857]]}}], "notes_on_the_results": {"notes": ["in cell 1 the two interfaces together are rich in the semiconductor's anions, as the search could choose among a face's endings and add atoms; a real contact with fewer to draw on could have another barrier", "in its cell the two crystals have mixed, so the interface isn't abrupt: the barrier there is that of the mixed layer found, and not of the contact's own crystal and face, and the interface energy includes the heat of that reaction, as far as this thin cell and short search let it go", "the search could add or remove atoms at the chemical potentials given, as if from a reservoir, and the interface energy includes what that gained; had the two crystals been their only source, with pure elements left over or the alloy's proportions shifted, the same cells would give 1.01 J/m², or less if those elements reacted in turn", "along (001) this ordered alloy is a stack of pure planes, and the search tried only three of each face's four endings, so which parent compound's layer meets the contact, and a surplus of up to a plane, may come from that limit or from only a slight preference"]}, "run_times": ["structure search with the learned potential PET-MAD (121 atoms): 442 s on 16 vCPUs (AMD EPYC).", "r²SCAN relaxation in our DFT code (121 atoms): 232 s on 16 vCPUs (AMD EPYC).", "r²SCAN single point in our DFT code (121 atoms): 879 s on 16 vCPUs (AMD EPYC)."]}